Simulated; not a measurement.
{"formula": "Ba2BiNbO6", "space_group": "C2/m", "property": "effective masses", "method": {"name": "r²SCAN without spin–orbit coupling or phonons, as the bare bands' conductivity masses, averaged over each edge's carriers at 300 K", "program": "The DFT code and BoltzTraP2 26.3.1", "known_error": "Without spin–orbit coupling, masses in compounds of Tl, Pb, Bi, Po or At can be far off, and in our tests on two lead chalcogenides were about four times the measured ones or more."}, "notes": ["A carrier's mass is the harmonic mean over directions.", "The distance to the next band is the least at one k-point, among the states within 0.1 eV of the edge.", "Spin–orbit coupling on its heavy atoms can change the masses markedly.", "Coordinates of k are in the reciprocal axes of the conventional cell.", "The remaining notes are on the crystal's structure and ground state.", "With spin–orbit coupling a gap in r²SCAN is usually too narrow, so it needn't be nearer the real one than the gap without."], "structure": {"cell": {"a": 10.46, "b": 6.045, "c": 6.111, "beta": 125.28}, "sites": [["Ba", "4i", 0.2489, 0, 0.744], ["Bi", "2a", 0, 0, 0], ["Nb", "2d", 0, 0.5, 0.5], ["O", "4i", 0.271, 0, 0.2064], ["O", "8j", 0.0351, 0.2675, 0.3075]], "relaxed_in": "r²SCAN", "starting_structure": "a calculated one from the Open Quantum Materials Database"}, "values": {"electron_mass_mₑ": 0.61, "electron_masses_by_direction_mₑ": {"at 5° from the normal to the ab plane": 0.49, "along b": 0.54, "at 5° from a": 0.97}, "electron_density_of_states_mass_mₑ": 0.66, "effective_density_of_conduction_states_at_300_K_per_cm3": 1.4e+19, "conduction_bottom_at": "zone-boundary point k = (1, 0, −0.5)", "distance_to_the_next_conduction_band_eV": 0.21, "hole_mass_mₑ": 0.43, "hole_masses_by_direction_mₑ": {"at 6° from c": 0.38, "at 6° from the normal to the bc plane": 0.43, "along b": 0.49}, "hole_density_of_states_mass_mₑ": 0.84, "effective_density_of_valence_states_at_300_K_per_cm3": 1.9e+19, "valence_top_at": "zone-boundary point k = (0.5, 0.5, 0)", "distance_to_the_next_valence_band_eV": 1.49}, "ground_state": {"method": "r²SCAN", "program": "dft", "energy_above_hull_meV_per_atom": 22, "magnetic_order": "none"}, "notes_on_the_results": {"notes": ["The remaining notes are on the crystal's structure and ground state.", "The crystal's relaxation began in space group P-1 with 10 atoms in the primitive cell, and ended within 0.03 Å of the higher symmetry of space group C2/m.", "Without spin–orbit coupling, a wide gap in r²SCAN of an oxide of Bi is typically within about 10% of the measured edge of absorption."]}, "run_times": {"this_property": ["r²SCAN single point with band energies, 5 runs (10 atoms, 4×4×4 k-mesh): from 8 s (bands at 172 k-points) to 12 s (bands at 320 k-points) on 16 vCPUs (AMD EPYC), summing to 50 s.", "BoltzTraP2, band interpolation and Boltzmann transport (10 atoms, 3 bands, 691 irreducible k-points): 14 s on 4 vCPUs (AMD EPYC).", "Together these used 14 vCPU-minutes."]}}